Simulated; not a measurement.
{"formula": "FeCo3P4", "space_group": "Pm", "property": "magnetic ground state among collinear orders", "method": {"name": "r²SCAN", "program": "dft", "known_error": "On metals of V to Ni other than oxides and halides in our tests, it told rightly whether a magnet has a net moment or is an antiferromagnet in 82 of 96, made strong magnets' net moments 14% too large on average, and gave moments to 13 of 22 that have no magnetic order. Its competing phases and elements may have used one too. Put on one zero, their energies agreed within 0.13 meV per atom in nine of ten, but about one magnetic run in fifty ended in another state."}, "notes": ["The moments are spins alone, and a site's is that within a sphere whose radius is about 0.4 of its atom's shortest bond.", "A label such as Co1 counts that element's sites, in the structure's order.", "The polarisation is averaged over about 0.1 eV.", "Moments that are too large can reverse the polarisation's sign, as they do in iron.", "In our tests r²SCAN made most magnetic metals' net moments too large, a few by over half. A weak moment can be several times too large, and even a large one may not be real."], "caution": "Some of these results are doubtful; see the notes after them.", "structure": {"cell": {"a": 4.978, "b": 3.257, "c": 5.528, "beta": 90.14}, "sites": [["Fe", "1a", 0, 0, 0], ["Co", "1a", 0.4999, 0, 0.1004], ["Co", "1b", -0.0024, 0.5, 0.6011], ["Co", "1b", 0.497, 0.5, 0.5013], ["P", "1a", 0.3051, 0, 0.72], ["P", "1a", 0.8116, 0, 0.3794], ["P", "1b", 0.1853, 0.5, 0.2184], ["P", "1b", 0.6946, 0.5, 0.8841]], "relaxed_in": "r²SCAN", "starting_structure": "a calculated one from the Open Quantum Materials Database"}, "values": {"magnetic_order": "ferromagnetic", "kind_of_order_is_decided_in_this_method": false, "net_moment_μB_per_formula_unit": 0.28, "magnetisation_T": 0.036, "site_moments_μB": {"Fe": 0.04, "Co1": 0.03, "Co2": 0.09, "Co3": 0.15}, "spin_polarisation_at_fermi_level_percent": 48, "list_of_orders": [{"order": "parallel spins (0.1 μB on Co)", "energy_meV_per_magnetic_atom": 0}, {"order": "no moments", "energy_meV_per_magnetic_atom": 2.6}]}, "ground_state": {"method": "r²SCAN", "program": "dft", "energy_above_hull_meV_per_atom": 0}, "notes_on_the_results": {"notes": ["By their coarse meshes of k-points, the list's energies can be several meV off.", "The magnetic order is undecided, since the lowest states are too close to rank with confidence. The values are for one of them. DFT often gives a metal weak moments that the real one lacks, so this one's may not be real.", "This is the lowest state found from 17 collinear starts. The list's distances and energies, per magnetic atom, are from rougher runs with fewer k-points, on the structure relaxed from parallel spins. With the two compared states relaxed and with the full k-points, the best other state lies 2.3 meV per magnetic atom higher. The atoms that count as magnetic here are 2/3 of the Co."]}}